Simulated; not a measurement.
{"formula": "CuInNpSe3", "space_group": "Cmcm", "property": "refractive index and optical absorption", "method": {"name": "r²SCAN+rVV10 by independent particles, moved to HSE06's gap, without excitons, local fields, phonons or spin–orbit coupling", "program": "dft", "known_error": "We have no test on magnets, and in our tests on 54 other crystals with direct gaps over 1.2 eV, it missed the refractive index measured below the gap by 3% on average."}, "notes": ["In a magnet one shift for all transitions is crude, and those within an ion's own shell, which colour many such crystals, are missing. With Np, spin–orbit coupling could lower the edge by anything from almost nothing to about 1.2 eV, and no value from this spectrum is corrected for that. If p, d or f levels of Np form a band edge, spin–orbit coupling mixes them, which can brighten a weak or forbidden transition, though not one that parity forbids. r²SCAN+rVV10 misplaces the f levels of Np, so the transitions from or to them are unreliable.", "Spin–orbit coupling, which is left out, splits a partly filled f shell, and may change the gap and this spectrum markedly.", "The onsets share the error of HSE06's gap. We have no test on such magnets, and in our tests on four magnetic dioxides of actinides HSE06 missed the measured gap by 0.3 eV on average.", "The remaining notes are on the crystal's structure and ground state.", "A partly filled 5f shell has several states in r²SCAN, and a calculation can end in one that is up to 0.1 eV per atom above the lowest, with another gap and another ranking of the magnetic orders.", "The ground state's moments on neptunium are the spins alone, without the orbital moments that spin–orbit coupling brings. The real moments on neptunium, and their order, may be quite different, or they may vanish.", "r²SCAN puts the filled 5f levels of neptunium too high and the empty ones too low, so the real gap may be much wider than r²SCAN's.", "r²SCAN+rVV10 can choose the wrong magnetic order, or give one to a crystal that really has none."], "caution": "Some of these results are doubtful; see the notes after them.", "structure": {"cell": {"a": 4.051, "b": 14.107, "c": 10.592}, "sites": [["Cu", "4c", 0, 0.4656, 0.25], ["In", "4c", 0, 0.7498, 0.25], ["Np", "4a", 0, 0, 0], ["Se", "4c", 0, 0.068, 0.25], ["Se", "8f", 0, 0.3674, 0.0626]], "relaxed_in": "r²SCAN+rVV10", "starting_structure": "a calculated one from the Alexandria database"}, "values": {"refractive_index_at_long_wavelengths": 3.22, "electronic_permittivity": 10.3, "refractive_index_at_589_nm": 3.19, "refractive_index_at_589_nm_by_polarisation": {"along a": 3.47, "along b": 3.23, "along c": 3.0}, "birefringence_at_long_wavelengths": 0.208, "birefringence_at_589_nm": 0.486, "abbe_number": null, "onset_of_direct_absorption_at_1_per_μm_eV": 1.13, "onset_above_band_gap_eV": 0.25, "onset_of_direct_absorption_at_10_per_μm_eV": 1.71, "direct_absorption_at_589_nm_per_μm": 21, "efficiency_of_an_ideal_solar_cell_0.5_μm_thick_by_direct_absorption_percent": 23.1}, "ground_state": {"method": "r²SCAN+rVV10", "program": "dft", "energy_above_hull_meV_per_atom": 84, "magnetic_order": "antiferromagnetic"}, "notes_on_the_results": {"notes": ["Every transition is moved up by 0.48 eV, which makes the least direct gap 1.07 eV, as in HSE06. The band gap in HSE06 is 0.88 eV, and without phonons nothing is absorbed between the two.", "The transition across r²SCAN+rVV10's least direct gap is forbidden or nearly so: its Kane energy 2|p|²/m is under 0.01 eV. The first transition at that point whose mean Kane energy is 1 eV or more lies 1.96 eV higher.", "The polarisations' onsets lie close together: their spread, from where one reaches 1 per μm to where all do, is 0.06 eV.", "Up to 8 eV, the mean ε₂, smoothed by 0.1 eV, has peaks of 6.4 at 2.0 eV and 12 at 4.6 eV.", "Light of 589 nm lies above the direct gap, so the index there is the real part of a complex one, which we haven't tested and which can change fast with the wavelength. The mean index doesn't rise from 656 nm to 486, where it is 3.68 and 3.35, so it has no Abbe number.", "Sunlight (AM1.5G) offers 52.1 mA/cm² above the band gap of 0.88 eV, of which a film 500 nm thick on a mirror, with no reflection at its front, absorbs 42.8 by direct transitions. With only the radiative loss of a perfect absorber with that gap, a film's efficiency would be 23.1%.", "The order of its spins splits polarisations that the given structure makes alike, so the spread of the onsets is unsure, and the birefringence may owe something to that order.", "The remaining notes are on the crystal's structure and ground state.", "The ground state's band edges weren't searched for again with spin–orbit coupling, so its gap with that may be too wide."]}, "run_times": {"this_property": ["HSE06 single point with band energies, 2 runs (24 atoms, 12 k-points, bands at 6 k-points, spin-polarised): 17 to 85 min each on 32 vCPUs (Intel Xeon).", "PBEsol+U single point, 2 runs (24 atoms, 4 k-points, spin-polarised): 2.0 to 4.0 min each on 4 vCPUs (Intel Xeon).", "PBEsol+U search for the lowest filling of the orbitals (24 atoms, 4 k-points, spin-polarised, light settings): 16 min on 4 vCPUs (Intel Xeon).", "r²SCAN+rVV10 single point with independent-particle optics, 2 runs (24 atoms, 72 k-points, spin-polarised): 5.2 min (1 k-point for the optics, 84 empty bands) and 94 min (158 empty bands, k·p interpolation between the k-points) on 16 vCPUs (Intel Xeon).", "Together these used 82 vCPU-hours."]}}